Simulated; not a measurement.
{"formula": "BaTi4O9", "space_group": "Pmmn", "property": "vacancy", "of": {"defect": "O vacancy", "site": ["O", "4e", 0.25, 0.0994, 0.7593], "charge": 0}, "method": {"name": "r²SCAN supercell, relaxed in a fixed cell", "program": "dft", "known_error": "In 25 pure metals the vacancy's energy was 0.3 eV from the measured one on average and up to 1.1 eV off, and O's in twelve oxides 0.8 eV and up to 1.9; no alloy or metallic compound was checked, and of magnetic compounds only two oxides, whose O vacancies were 0.3 and 0.9 eV too high."}, "notes": ["It is in a supercell of 112 atoms that repeats every 9.9 Å.", "In the compound the chemical potential of O is at most its element's, and wherever it is lower, the vacancy costs less by as much.", "Only the neutral defect was calculated, though in a crystal with a gap a charged one may cost less.", "An element's sites are numbered in the order in which the structure lists them.", "The remaining notes are on the crystal's structure and ground state.", "In a wide-gap oxide of Ti, V, Nb, Ta, Mo or W, the gap in r²SCAN is typically 0 to 15% below the measured edge of absorption, by our tests."], "structure": {"origin_choice": 2, "cell": {"a": 3.786, "b": 14.571, "c": 6.323}, "sites": [["Ba", "2a", 0.25, 0.25, 0.2118], ["Ti", "4e", 0.25, 0.538, 0.695], ["Ti", "4e", 0.25, 0.6284, 0.248], ["O", "2b", 0.25, 0.75, 0.1604], ["O", "4e", 0.25, 0.0104, 0.3485], ["O", "4e", 0.25, 0.0994, 0.7593], ["O", "4e", 0.25, 0.5956, 0.938], ["O", "4e", 0.25, 0.6511, 0.5431]], "relaxed_in": "r²SCAN", "starting_structure": "a calculated one from the Materials Project"}, "values": {"formation_energy_with_its_atom_put_in_its_element_eV": 5.48, "the_same_with_no_atom_moved_eV": 5.81, "element_as": "O₂ molecules", "change_of_net_moment_muB": 0.0}, "ground_state": {"method": "r²SCAN", "program": "dft", "energy_above_hull_meV_per_atom": 9, "magnetic_order": "none"}, "notes_on_the_results": {"notes": ["Of the sites that DFT relaxed, the cheapest is O3.", "Relaxing moves the nearest atoms: 3 Ti by 0.07 Å outwards on average.", "The crystal's gap in r²SCAN is 3.23 eV, and the vacancy leaves 2.0 electrons in it, about 2.8 eV above the valence band.", "A learned potential (PET-OMat) gave DFT its first guesses, and found no other low minimum by pushing the atoms around this vacancy. Also relaxed: O5 from its first guess, 0.07 eV higher (its largest move is O's 1.08 Å, its shortest new contact is Ba–O at 2.64 Å and its highest filled level lies about 3.2 eV above the valence band); O4 from its first guess, 0.07 eV higher (its largest move is O's 1.59 Å, its shortest new contact is O–O at 2.86 Å and its highest filled level lies about 3.2 eV above the valence band); O5 from the undistorted crystal, 0.41 eV higher (its largest move is O's 0.45 Å and its highest filled level lies about 3.0 eV above the valence band); O4 from the undistorted crystal, 0.63 eV higher; O1 from its first guess, 0.83 eV higher; O1 from the undistorted crystal, 0.91 eV higher. A further site was relaxed only with that potential, which can't rule out O2."]}, "run_times": {"this_property": ["The learned potential PET-OMat, relaxations of a supercell with a vacancy (111 atoms, 5 defect positions): 2.5 min on 16 vCPUs (AMD EPYC).", "r²SCAN relaxation in a fixed cell, 11 runs (4 k-points): from 32 s (111 atoms, 7 steps) to 98 s (111 atoms, spin-polarised, 10 steps) on 16 vCPUs (AMD EPYC), summing to 10 min.", "r²SCAN single point, 30 runs (111 atoms): from 15 s (4 k-points) to 2.5 min (16 k-points, spin-polarised) on 16 vCPUs (AMD EPYC), summing to 28 min.", "r²SCAN single point, 2 runs (28 atoms): 8 s (16 k-points) and 15 s (64 k-points) on 4 vCPUs (AMD EPYC).", "Together these used 11 vCPU-hours.", "Its runs, timed or not, include those on the perfect crystal, but not any shared ones behind its element's energy."]}}